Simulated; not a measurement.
{"formula": "LiLa2Ir4Ge3", "space_group": "P-4m2", "property": "Mössbauer parameters", "of": {"nucleus": "193Ir"}, "method": {"name": "r²SCAN", "program": "dft", "known_error": "These runs use's own PAW data, which differ from the ground state's."}, "notes": ["Spin–orbit coupling is left out, which can move the gradients at and beside Ir. In our tests it moved some heavy elements' by next to nothing, and Bi's in Bi₂Se₃ by over half."], "values": {"sites": {"Ir1": {"isomer_shift_mm_per_s": -0.46, "quadrupole_splitting_mm_per_s": 1.82, "Vzz_1e21_V_per_m2": 11.8, "asymmetry": 0, "Vzz_axis": "along c"}, "Ir2": {"isomer_shift_mm_per_s": -0.46, "quadrupole_splitting_mm_per_s": 1.41, "Vzz_1e21_V_per_m2": 9.14, "asymmetry": 0, "Vzz_axis": "along c"}, "Ir3": {"isomer_shift_mm_per_s": 1.2, "quadrupole_splitting_mm_per_s": 5.7, "Vzz_1e21_V_per_m2": 36.1, "asymmetry": 0.38, "Vzz_axis": "at right angles to c"}}, "mean_isomer_shift_mm_per_s": 0.37}, "structure": {"cell": {"a": 4.175, "c": 10.564}, "sites": [["Li", "1a", 0, 0, 0], ["La", "2g", 0, 0.5, 0.2436], ["Ir", "1c", 0.5, 0.5, 0.5], ["Ir", "1d", 0, 0, 0.5], ["Ir", "2g", 0, 0.5, 0.8614], ["Ge", "1b", 0.5, 0.5, 0], ["Ge", "2g", 0, 0.5, 0.626]], "relaxed_in": "r²SCAN", "starting_structure": "a calculated one from the Alexandria database"}, "ground_state": {"method": "r²SCAN", "program": "dft", "energy_above_hull_meV_per_atom": 0, "magnetic_order": "none"}, "notes_on_the_results": {"notes": ["The parameters are for atoms at rest. Velocities are for the γ ray of 73 keV. The splitting has the sign of eQVzz, for the ground level's tabulated quadrupole moment Q of +751 mb (Stone, IAEA, INDC(NDS)-0833, 2021). A site's number counts its element's sites in the structure's order.", "By Löwdin's projections in the DFT code, Ir1's d orbitals hold 8.08 electrons, and dxy + dx²−y² − (dxz + dyz)/2 − dz² is −0.16, with z along the axis of Vzz; Ir2's d orbitals hold 8.07 electrons, and dxy + dx²−y² − (dxz + dyz)/2 − dz² is −0.17, with z along the axis of Vzz; Ir3's d orbitals hold 8.26 electrons, and dxy + dx²−y² − (dxz + dyz)/2 − dz² is −0.20, with z along the axis of Vzz. These counts move charge from anions to cations, so they compare only between sites with like neighbours, and to about 0.03 electron. A positive imbalance makes Vzz more positive, but uneven p orbitals, which aren't counted, often outweigh it.", "The isomer shift is against Ir metal, from the density at the nucleus by a straight line that is fitted to the measured shifts of 7 sites. So few sites make the known error itself unsure, and five of them are complex ions, which we calculated in salts of our own choice."]}, "run_times": {"this_property": ["r²SCAN single point with electric field gradients (10 atoms, 2,250 k-points): 3.1 min on 4 vCPUs (Intel Xeon).", "r²SCAN single point with electric field gradients on a coarser k-mesh as a check (10 atoms, 968 k-points): 45 s on 4 vCPUs (Intel Xeon).", "r²SCAN single point (10 atoms, 486 k-points): 79 s on 4 vCPUs (Intel Xeon).", "Together these used 21 vCPU-minutes."]}}